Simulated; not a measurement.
{"series": "W((CH3)3CN)2(N(CH3)2)*, on the clean faces of conductors", "what_changes": "the face", "about": "These values are gathered from the members' own records, and the series may have further members that aren't given here. A pair of members is compared in the methods that have both. The methods disagree on it if two put it in opposite orders, each by more than any stated margin, and it's otherwise too close to tell if one is within that margin. Signs are counted likewise. A percentage is null where the mean size is within the margin. Agreement between methods doesn't show that they're right.", "quantities": [{"quantity": "the energy of W(solid) + 10 CH4(g) + 3 NH3(g) → W((CH3)3CN)2(N(CH3)2)* + 12.5 H2(g), in eV", "methods_and_checks": ["Plane-wave PAW DFT. rev-vdW-DF2 made the structures and vibrations, from starts that learned potentials proposed, and r²SCAN+rVV10, optB88-vdW and RPBE are single points on those structures. optB88-vdW is close kin to rev-vdW-DF2, so their agreement shows little, and RPBE has no dispersion, so it binds large fragments too weakly. A star marks what is adsorbed. Each fragment is alone in its cell on a clean face, where a film that grows is crowded and rough. Energies are electronic, with no zero-point energy unless they say so. Against 9 binding energies of H, O and small molecules on Ru, Rh and Ir, derived from measurements, the mean absolute error was 0.33 eV (29% of the mean size) in rev-vdW-DF2, 0.49 (43%) in r²SCAN+rVV10, 0.33 (29%) in optB88-vdW and 0.29 (25%) in RPBE. In rev-vdW-DF2, all of them were too strong. RPBE's error is mostly that of NH₃ and two alkanes, which it binds too weakly or not at all. In rev-vdW-DF2, 7 differences between them of over 0.2 eV (0.61 on average) were 25% off, and 100% had the right sign. So rev-vdW-DF2 missed our pass mark (0.2 eV and 25%, with differences under 50% off and 85% right in sign). Trends between faces are barely tested. No measured case had a halogen, a precursor or a large ligand, or was on Mo or a compound. In all 26 whole reactions that were checked against tabulated enthalpies (of metal halides, carbonyls and RuO₄), all four methods put the way from the gaseous precursor to the film too far uphill, by a mean 1.6 to 1.9 eV a molecule (47% to 57% of the mean size). Their spread doesn't show this error, and how it's shared among the steps is unknown."], "members": [{"member": "W(110)", "rev-vdW-DF2": 4.07, "r²SCAN+rVV10": 4.73, "optB88-vdW": 3.75, "RPBE": 8.81}, {"member": "tetragonal WSi₂(112)", "rev-vdW-DF2": 5.26, "r²SCAN+rVV10": 6.1, "optB88-vdW": 4.9, "RPBE": 9.65}], "agreement": {"margin": 0.05, "all methods but RPBE": {"on_each_member's_sign": {"agree": 2, "disagree": 0}, "on_each_pair's_order": {"agree": 1, "disagree": 0}}, "all methods": {"on_each_member's_sign": {"agree": 2, "disagree": 0}, "on_each_pair's_order": {"agree": 1, "disagree": 0}}, "r²SCAN+rVV10 against rev-vdW-DF2": {"on_each_member's_sign": {"agree": 2, "disagree": 0}, "on_each_pair's_order": {"agree": 1, "disagree": 0}, "mean_difference": 0.75, "mean_absolute_difference_as_percent_of_the_mean_size": 16.1, "mean_absolute_difference_in_changes_between_members_as_percent_of_their_mean_size": 15.1}, "optB88-vdW against rev-vdW-DF2": {"on_each_member's_sign": {"agree": 2, "disagree": 0}, "on_each_pair's_order": {"agree": 1, "disagree": 0}, "mean_difference": -0.34, "mean_absolute_difference_as_percent_of_the_mean_size": 7.3, "mean_absolute_difference_in_changes_between_members_as_percent_of_their_mean_size": 3.4}, "RPBE against rev-vdW-DF2": {"on_each_member's_sign": {"agree": 2, "disagree": 0}, "on_each_pair's_order": {"agree": 1, "disagree": 0}, "mean_difference": 4.57, "mean_absolute_difference_as_percent_of_the_mean_size": 97.9, "mean_absolute_difference_in_changes_between_members_as_percent_of_their_mean_size": 29.4}}}]}